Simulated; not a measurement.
{"formula": "Cs3In5Ga4", "space_group": "I-4m2", "property": "orbital make-up of the electronic states", "method": {"name": "r²SCAN, with Löwdin's projections of the states", "program": "our DFT code", "known_error": "In our tests on 61 crystals, our DFT code and VASP agreed within 0.05 eV on a centre and 1 point on a share nine times in ten, but another choice of orbitals often changes a share by 10 to 60% of itself, and typically moves a centre by 0.1 eV, or by 0.3 for an early metal's d and 0.7 for a metal's p."}, "notes": ["Our DFT code projects the states on free atoms' orbitals, made orthogonal by Löwdin's method, and our own script averages over energy, so counts and shares are approximate.", "A shell's centre is the mean energy of the middle 80% of its filled states, over all its element's atoms, and its marks are the means around their 10% and 90% points. Its count includes its share of the bonds, so a formally empty shell has one too.", "Energies are from the valence-band top, and states are counted down to −17 eV. A shell may have gaps between its marks, so its centre is a mean and needn't be a level. Weight in a distant band can pull a mark far out, and the centre too.", "The shares of the highest filled and the lowest empty state are means over any states that are degenerate with them. Those within 0.3 eV can differ, since a flatter band nearby can outweigh that state.", "The rest of the states lies in shells that aren't named, such as most elements' outer s, or in no orbital, as between the atoms. Most metals' empty p shells aren't projected on, so their neighbours' counts and shares take in part of that weight.", "The empty d shell of Cs isn't projected on, so the other atoms' shares take in part of that weight.", "These states are calculated without spin–orbit coupling, which would split Cs 5p and In 5p."], "caution": "The crystal's structure or ground state is in some doubt; see the notes after the results.", "structure": {"cell": {"a": 6.844, "c": 16.014}, "sites": [["Cs", "2a", 0, 0, 0], ["Cs", "4f", 0, 0.5, 0.1256], ["In", "2b", 0, 0, 0.5], ["In", "8i", 0.209, 0, 0.223], ["Ga", "8i", 0.3198, 0, 0.3946]], "relaxed_in": "r²SCAN", "starting_structure": "a calculated one from the Open Quantum Materials Database"}, "values": {"filled_shells": {"Cs 5p": {"electrons_per_atom": 5.9, "centre_eV": -10.05, "lower_mark_eV": -10.5, "upper_mark_eV": -9.4}, "In 5s": {"electrons_per_atom": 1.1, "centre_eV": -5.46, "lower_mark_eV": -8.8, "upper_mark_eV": -2.4}, "In 5p": {"electrons_per_atom": 2.1, "centre_eV": -2.7, "lower_mark_eV": -7.9, "upper_mark_eV": -0.6}, "Ga 4s": {"electrons_per_atom": 1.2, "centre_eV": -5.87, "lower_mark_eV": -9.0, "upper_mark_eV": -2.8}, "Ga 4p": {"electrons_per_atom": 2.2, "centre_eV": -2.47, "lower_mark_eV": -7.4, "upper_mark_eV": -0.5}}, "shares_within_0.3_eV_of_the_valence_band_top_percent": {"Ga 4p": 57, "In 5p": 33, "In 5s": 4, "Ga 4s": 2, "the rest": 4}, "shares_within_0.3_eV_of_the_conduction_band_bottom_percent": {"Ga 4p": 32, "In 5s": 30, "In 5p": 20, "Ga 4s": 8, "the rest": 10}, "shares_of_the_highest_filled_state_percent": {"Ga 4p": 52, "In 5p": 44, "Ga 4s": 1, "the rest": 3}, "shares_of_the_lowest_empty_state_percent": {"In 5s": 43, "Ga 4p": 20, "Ga 4s": 16, "In 5p": 11, "the rest": 9}}, "ground_state": {"method": "r²SCAN", "program": "our DFT code", "energy_above_hull_meV_per_atom": 0, "magnetic_order": "none"}, "notes_on_the_results": {"notes": ["The highest energy at which Cs 5p holds most of the states is −9.59 eV, and the next band begins 0.15 eV above that.", "The remaining notes are on the crystal's structure and ground state.", "In r²SCAN, a gap as narrow as this crystal's is often half the real one, or less."]}, "run_times": {"this_property": ["Our DFT code, r²SCAN single point with density of states (12 atoms, 5×5×5 k-mesh, 9×9×9 k-mesh for the density of states): 69 s on 16 vCPUs (Intel Xeon)."]}}